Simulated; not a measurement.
{"fragment": "CH3O", "formula": "CH3O", "face": "Ni(111)", "about": "Part of a network of reactions for the thermal atomic layer deposition of Ni on itself. The slab was cut from the crystal at rev-vdW-DF2's lattice (a = 3.497 Å), and is 6.1 Å thick, with its lowest 50% of atoms held. It's a magnet in rev-vdW-DF2, with up to 0.7 μB on an atom, and the learned potentials that proposed its structures take no spin. In rev-vdW-DF2's tests of this slab with Cl, CO and an adatom, a finer k-mesh than the energies' moved an energy of adsorption by up to 0.01 eV (0.8%), a wider cell (where the site was the same) by 0.007 eV (0.4%), and more held layers by 0.01 eV (0.6%), where the percentages are of those energies' mean size. r²SCAN+rVV10 makes the clean slab a stronger magnet than rev-vdW-DF2 does (0.81 μB an atom against 0.65), and can stand apart on it: counted from CH₄ and H₂, it puts a C atom 0.48 eV higher, against at most 0.13 on the pure metals without spin.", "method": "Plane-wave PAW DFT. rev-vdW-DF2 made the structures and vibrations, from starts that learned potentials proposed, and r²SCAN+rVV10, optB88-vdW and RPBE are single points on those structures. optB88-vdW is close kin to rev-vdW-DF2, so their agreement shows little, and RPBE has no dispersion, so it binds large fragments too weakly. A star marks what is adsorbed. Each fragment is alone in its cell on a clean face, where a film that grows is crowded and rough. Energies are electronic, with no zero-point energy unless they say so. The slab is Ni64, with its lowest 32 atoms held, in a cell of 0.85 nm² by 22.5 Å, with a dipole correction. Its k-mesh is 2×2 shifted for structures and 3×3 shifted for energies, which are extrapolated from a Gaussian smearing of 0.2 eV. Each energy had a search for lower electronic states. rev-vdW-DF2's also tested for a magnet, and the other methods have spin only where it found one. Free molecules and solids were relaxed in rev-vdW-DF2 too, in cells and meshes of their own, and each method has one cutoff for them and the slab. Atoms count as bonded within 1.22 times the sum of their covalent radii plus 0.1 Å, and hollows of different stacking aren't told apart. Wavenumbers are with the slab held still, so by the reduced mass the stretch of a bond to one of its atoms is too low, by up to about half where that atom is much the lighter.", "search": "The learned potential PET-MAD relaxed 40 starts, which were made by docking it at random sites. It then tried 16 changes to the lowest. Another learned potential relaxed 96 more starts. DFT relaxed 3 of the proposed structures.", "known_errors": ["Against 9 binding energies of H, O and small molecules on Ru, Rh and Ir, derived from measurements, the mean absolute error was 0.33 eV (29% of the mean size) in rev-vdW-DF2, 0.49 (43%) in r²SCAN+rVV10, 0.33 (29%) in optB88-vdW and 0.29 (25%) in RPBE. In rev-vdW-DF2, all of them were too strong. RPBE's error is mostly that of NH₃ and two alkanes, which it binds too weakly or not at all. In rev-vdW-DF2, 7 differences between them of over 0.2 eV (0.61 on average) were 25% off, and 100% had the right sign. So rev-vdW-DF2 missed our pass mark (0.2 eV and 25%, with differences under 50% off and 85% right in sign). Trends between faces are barely tested. No measured case had a halogen, a precursor or a large ligand, or was on Mo or a compound.", "A random 75 early fragments were searched again, about three times as hard and from another seed. In rev-vdW-DF2 that found a state over 0.1 eV lower (3% of a mean formation energy) in 6 of them, by at most 0.8 eV. The larger ones among them had had about 50 to 65 starts on PET-MAD, where later ones have 112."], "first_starts_that_became_something_else_on_PET-MAD": {"HCO* + 2 H*": 1, "HCHO* + H*": 1}, "formation_energy_eV": {"reaction": "CH4(g) + H2O(g) → CH3O* + 1.5 H2(g)", "rev-vdW-DF2": 0.54, "r²SCAN+rVV10": 0.31, "optB88-vdW": 0.45, "RPBE": 1.36, "range": "1.05 eV, 158% of their mean size (0.23 eV without RPBE)", "signs": "agree"}, "in_rev-vdW-DF2": {"bonded": "O to 3 Ni", "bonds_to_the_slab_Å": {"O5–Ni(s)": [1.95, 1.95, 1.95]}, "own_bonds_Å": {"C1–H2": 1.1, "C1–H3": 1.1, "C1–H4": 1.1, "C1–O5": 1.44}, "bader_charge_e": -0.49, "bader_charges_e": {"C1": 0.47, "H2": 0.03, "H3": 0.03, "H4": 0.03, "O5": -1.05}, "work_function_eV": {"clean": 5.33, "with_it": 4.66}, "d_band_centre_of_the_bonded_atoms_when_clean_eV": -1.46, "moment_of_the_cell_μB": {"clean": 41.45, "with_it": 41.69}, "largest_move_of_a_slab_atom_Å": 0.09, "wavenumbers_cm-1": "102 110 135 304 328 329 975 1128 1128 1407 1431 1432 2933 3015 3016", "poses_and_their_eV_above_it_on_the_structures_mesh": [["O to 3 Ni", 0.0], ["O to 3 Ni", 0.11]], "structure_Å": "C1 0.00 0.00 2.76; H2 0.89 -0.54 3.12; H3 -0.91 -0.50 3.12; H4 0.02 1.04 3.12; O5 0.00 0.00 1.33; Ni(s) -1.29 0.74 0.06; Ni(s) 0.00 -1.49 0.06; Ni(s) 1.29 0.74 0.06"}, "run_times": ["a search for a fragment's poses with the learned potential PET-MAD (69 atoms): 160 s on 16 vCPUs (Intel Xeon).", "relaxations with a learned potential, and not DFT (69 atoms): 18 s on one shared H100.", "rev-vdW-DF2 relaxation of a slab, 4 runs (64 to 69 atoms): 78 to 513 s each on 16 vCPUs (AMD EPYC, Intel Xeon).", "rev-vdW-DF2 single point on a slab, with a search for lower electronic states, 3 runs (64 to 69 atoms): 145 to 215 s each on 16 vCPUs (AMD EPYC, Intel Xeon).", "r²SCAN+rVV10 single point on a slab, with a search for lower electronic states, 2 runs (64 to 69 atoms): 550 to 871 s each on 16 vCPUs (Intel Xeon).", "optB88-vdW single point on a slab, with a search for lower electronic states, 2 runs (64 to 69 atoms): 158 to 170 s each on 16 vCPUs (AMD EPYC).", "RPBE single point on a slab, with a search for lower electronic states, 2 runs (64 to 69 atoms): 296 to 316 s each on 16 vCPUs (Intel Xeon).", "rev-vdW-DF2 force constants of an adsorbate by finite differences in the DFT code (69 atoms): 782 s on 16 vCPUs (Intel Xeon)."]}